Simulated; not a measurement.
{"formula": "Pd8Cu2Si", "space_group": "C2/m", "property": "Bader charges", "method": {"name": "r²SCAN, with Bader's analysis of the density", "program": "our DFT code", "known_error": "In our tests on over 100 crystals, our DFT code's and VASP's mean charges of an element differed by 0.01 e in the median, and by about 0.3 e at most, in perchlorates, where our DFT code's match a calculation with all the electrons."}, "notes": ["Sites are numbered by element in the order of the structure's list, and are given only where an element's atoms differ by 0.05 e or more.", "A Bader charge is not an oxidation state: in a salt it's usually smaller, and in an alloy it also counts how the atoms share the space.", "Our own script averages the atoms' charges, and gives any maximum of the density on a bond between two like atoms of a non-metal or metalloid to those atoms.", "Electrons between the atoms, as in an electride, count as an atom's unless the density has a maximum there."], "structure": {"cell": {"a": 13.945, "b": 4.342, "c": 5.605, "beta": 110.54}, "sites": [["Pd", "4i", 0.1182, 0, 0.4165], ["Pd", "4i", 0.1509, 0, 0.9174], ["Pd", "4i", 0.3168, 0, 0.779], ["Pd", "4i", 0.4859, 0, 0.2407], ["Cu", "4i", 0.3107, 0, 0.3172], ["Si", "2a", 0, 0, 0]], "relaxed_in": "r²SCAN", "starting_structure": "a calculated one from the Alexandria database"}, "values": {"mean_charges_e": {"Pd": -0.23, "Cu": 0.26, "Si": 1.28}, "charges_of_unlike_sites_e": {"Pd1": -0.28, "Pd2": -0.34, "Pd3": -0.11, "Pd4": -0.17}, "mean_basin_volumes_Å3": {"Pd": 15.9, "Cu": 11.3, "Si": 8.9}}, "ground_state": {"method": "r²SCAN", "program": "our DFT code", "energy_above_hull_meV_per_atom": 58, "magnetic_order": "none"}, "run_times": {"this_property": ["Our DFT code, r²SCAN single point with Bader charges (11 atoms, 576 k-points): 24 s on 16 vCPUs (AMD EPYC)."]}}